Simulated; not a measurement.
{"formula": "Y2Ag3BiSe6", "space_group": "C2/m", "property": "band gap under pressure", "method": {"name": "r²SCAN, from cells of slightly less and more volume with the shape and atoms relaxed, at 0 K", "program": "dft", "known_error": "In our tests of r²SCAN on nine mostly stiff crystals without moments, the gap's dE/d ln V was on average 1.0 eV from the measured one and its dE/dP 7 meV per GPa, though a soft crystal's error per GPa can be many times that."}, "notes": ["The slopes leave out spin–orbit coupling, which can change them.", "The remaining notes are on the crystal's structure and ground state.", "r²SCAN puts Cu's and Ag's filled d levels too high, so such a compound's gap is typically 0.6 to 1.1 eV too narrow, and can close.", "With spin–orbit coupling a gap in r²SCAN is usually too narrow, so it needn't be nearer the real one than the gap without."], "caution": "Some of these results are doubtful; see the notes after them.", "structure": {"cell": {"a": 17.688, "b": 4.158, "c": 8.105, "beta": 100.75}, "sites": [["Ag", "2a", 0, 0, 0], ["Ag", "4i", 0.3316, 0, 0.6774], ["Y", "4i", 0.3326, 0, 0.1706], ["Bi", "2c", 0, 0, 0.5], ["Se", "4i", 0.1675, 0, 0.0758], ["Se", "4i", 0.1684, 0, 0.5835], ["Se", "4i", 0.4995, 0, 0.2427]], "relaxed_in": "r²SCAN", "starting_structure": "a calculated one from the Alexandria database"}, "values": {"gap_slope_with_pressure_meV_per_GPa": -13.4, "gap_slope_with_log_volume_eV": 0.8, "least_direct_gap_slope_with_log_volume_eV": -0.08, "hydrostatic_bulk_modulus_GPa": 59.9}, "ground_state": {"method": "r²SCAN", "program": "dft", "energy_above_hull_meV_per_atom": 30, "band_gap_eV": 1.27, "band_gap_with_spin_orbit_eV": 0.97, "magnetic_order": "none"}, "notes_on_the_results": {"notes": ["With 2% less and more volume (steps of 0.02 in ln V), and the shape and atoms relaxed, the pressure changes by +1.26 and −1.14 GPa, which is a bulk modulus of 59.9 GPa. Each 1% of volume changes a by 0.38%, b by 0.24% and c by 0.43%, and the angles too.", "The r²SCAN gap changes by −16 meV when squeezed and by +16 meV when stretched, so dE/d ln V is 0.80 eV and dE/dP is −13.4 meV per GPa.", "The least direct gap changes by +2 meV when squeezed and by −1 meV when stretched, so its dE/d ln V is −0.08 eV and its dE/dP is 1.3 meV per GPa.", "A slope of under 1 eV in the volume is within the method's error, so even its sign is unsure."]}, "run_times": {"this_property": ["r²SCAN relaxation in a fixed cell, 9 runs (12 atoms, 150 k-points): from 12 s (1 step) to 28 s (5 steps) on 16 vCPUs (AMD EPYC), summing to 3.1 min.", "r²SCAN single point with band energies, 3 runs (12 atoms, 36 k-points, bands at 45 k-points): 21 s each on 4 vCPUs (AMD EPYC), summing to 63 s.", "Together these used 54 vCPU-minutes."]}}